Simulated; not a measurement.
{"formula": "Mg4ZnIn3", "space_group": "P4/mmm", "property": "electric field gradients and quadrupole couplings", "method": {"name": "r²SCAN", "program": "dft", "known_error": "In our tests on 74 crystals, 83 quadrupole couplings of various elements lay typically 10% from the measured ones, and within 25% four times in five, though small ones can be far off."}, "notes": ["The gradients are for atoms at rest. Vzz is the tensor's principal value of largest size. A coupling is the size of eQVzz/h, for the isotope's tabulated quadrupole moment Q (Stone, IAEA, INDC(NDS)-0833, 2021). A site's number counts its element's sites in the structure's order.", "Spin–orbit coupling is left out, which can move the gradients at and beside In. In our tests it moved some heavy elements' by next to nothing, and Bi's in Bi₂Se₃ by over half."], "caution": "Some of these results are doubtful; see the notes after them.", "values": {"sites": {"Mg1": {"Vzz_1e21_V_per_m2": 0.26, "asymmetry": 0.0, "isotope": "25Mg", "quadrupole_coupling_size_MHz": 1.27, "highest_NQR_line_MHz": 0.381}, "Mg2": {"Vzz_1e21_V_per_m2": 0.18, "asymmetry": 0.0, "isotope": "25Mg", "quadrupole_coupling_size_MHz": 0.862, "highest_NQR_line_MHz": 0.259}, "Zn": {"Vzz_1e21_V_per_m2": -0.33, "asymmetry": 0.0, "isotope": "67Zn", "quadrupole_coupling_size_MHz": 0.972, "highest_NQR_line_MHz": 0.292}, "In1": {"Vzz_1e21_V_per_m2": -4.07, "asymmetry": 0.0, "Vzz_axis": "along c", "isotope": "115In", "quadrupole_coupling_size_MHz": 75.9, "highest_NQR_line_MHz": 12.6}, "In2": {"Vzz_1e21_V_per_m2": -2.88, "asymmetry": 0.0, "Vzz_axis": "along c", "isotope": "115In", "quadrupole_coupling_size_MHz": 53.7, "highest_NQR_line_MHz": 8.96}}}, "structure": {"cell": {"a": 3.174, "c": 17}, "sites": [["Mg", "2g", 0, 0, 0.1036], ["Mg", "2g", 0, 0, 0.3688], ["Zn", "1c", 0.5, 0.5, 0], ["In", "1d", 0.5, 0.5, 0.5], ["In", "2h", 0.5, 0.5, 0.2378]], "relaxed_in": "r²SCAN", "starting_structure": "a calculated one from the Alexandria database"}, "ground_state": {"method": "r²SCAN", "program": "dft", "energy_above_hull_meV_per_atom": 29, "magnetic_order": "none"}, "notes_on_the_results": {"notes": ["At In1, a coarser mesh of k-points changes the gradient by 6%.", "At In2, a coarser mesh of k-points changes the gradient by 7%.", "By Löwdin's projections, In1's p orbital along the axis of Vzz holds 1.14 electrons, and the two across it 0.83 each on average; In2's p orbital along the axis of Vzz holds 1.16 electrons, and the two across it 0.83 each on average. These counts move charge from anions to cations, so they compare only between sites with like neighbours, and to about 0.03 electron. In our tests such counts followed large changes of a gradient, but not always those of about 10%.", "At Mg1, Mg2 and Zn, a coarser mesh of k-points may change the gradient by up to a quarter, or by 0.04 × 10²¹ V/m² where it is small."]}, "run_times": {"this_property": ["r²SCAN single point with electric field gradients (8 atoms, 2,352 k-points): 12 s on 16 vCPUs (AMD EPYC).", "r²SCAN single point with electric field gradients (8 atoms, 1,176 k-points): 13 s on 4 vCPUs (AMD EPYC).", "r²SCAN single point (8 atoms, 484 k-points): 15 s on 4 vCPUs (AMD EPYC).", "Together these used 5.1 vCPU-minutes."]}}